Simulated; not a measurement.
{"formula": "GaGeSb", "space_group": "R-3m", "property": "band gap", "method": {"name": "HSE06, without phonons or spin–orbit coupling, but for the values that name the coupling", "program": "dft", "known_error": "In our tests HSE06 closed several narrow gaps, of up to 0.3 eV, and an optical one of 0.75 eV. A zero can also be false where the real crystal has a lower symmetry."}, "values": {"band_gap_eV": 0.0, "band_gap_with_spin_orbit_eV": 0.0}, "structure": {"cell": {"a": 4.202, "c": 31.286}, "sites": [["Ga", "6c", 0, 0, 0.039], ["Ge", "6c", 0, 0, 0.1785], ["Sb", "6c", 0, 0, 0.2632]], "relaxed_in": "r²SCAN+rVV10", "starting_structure": "a calculated one from the Alexandria database"}, "ground_state": {"method": "r²SCAN+rVV10", "program": "dft", "energy_above_hull_meV_per_atom": 94, "band_gap_eV": 0.0, "band_gap_with_spin_orbit_eV": 0.0, "magnetic_order": "none"}, "notes_on_the_results": {"notes": ["The valence and conduction bands overlap, by at least 0.28 eV.", "When HSE06 is made self-consistent with spin–orbit coupling, any gap is still under 0.05 eV."]}, "run_times": {"this_property": ["HSE06 single point with band energies (6 atoms, 100 k-points, bands at 6 k-points): 29 s on 16 vCPUs (AMD EPYC).", "HSE06+SOC single point with band energies (6 atoms, 100 k-points, bands at 2 k-points): 2.5 min on 16 vCPUs (AMD EPYC).", "Together these used 49 vCPU-minutes."]}}